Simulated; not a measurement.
{"formula": "SrSbTe2F", "space_group": "P4/nmm", "property": "lattice thermal conductivity", "of": {"temperature_K": 300}, "method": {"name": "harmonic phonons by finite displacements in r²SCAN+rVV10", "program": "Our DFT code for the forces and phonopy 4.13 for the interpolation, with our own scripts for the force constants and sums", "known_error": "In our tests of r²SCAN, 11 of 136 crystals with a measured structure had an imaginary mode, and in 7 crystals whose lowest mode was at 20i to 73i cm⁻¹, VASP's lay within 9 cm⁻¹ of it."}, "notes": ["In a metal an imaginary mode can depend on the functional: in our test on a compound without moments, one of about 70i cm⁻¹ in r²SCAN was a real 75 in PBEsol.", "The k-points can move a metal's low modes far: in our tests a denser mesh raised one by half in one metal, and made a large imaginary one real in another.", "The values leave out spin–orbit coupling.", "The remaining notes are on the crystal's structure and ground state.", "Without spin–orbit coupling, a narrow gap in r²SCAN+rVV10 of a compound of Sb, Te, Hg or Tl can be too wide as well as too narrow."], "caution": "Some of these results are doubtful; see the notes after them.", "values": {"conductivity_W_per_m_K": null}, "structure": {"origin_choice": 2, "cell": {"a": 4.281, "c": 15.387}, "sites": [["Sr", "2c", 0.25, 0.25, 0.0866], ["Sb", "2c", 0.25, 0.25, 0.6347], ["Te", "2c", 0.25, 0.25, 0.3967], ["Te", "2c", 0.25, 0.25, 0.8137], ["F", "2a", 0.75, 0.25, 0]], "relaxed_in": "r²SCAN+rVV10", "starting_structure": "a calculated one from the Alexandria database"}, "ground_state": {"method": "r²SCAN+rVV10", "program": "our DFT code", "energy_above_hull_meV_per_atom": 33, "magnetic_order": "none"}, "notes_on_the_results": {"notes": ["No conductivity was calculated, since the Boltzmann equation needs every phonon to be real.", "With so small a gap the electrons are smeared by 0.15 eV, as a metal's are, which can put some of them across it.", "There are imaginary modes at 2 of the 6 wavevectors that were calculated. The lowest calculated mode is 84i cm⁻¹ at Γ. It has 53% of its kinetic energy on Te and 47% on Sb, and moves the atoms mostly perpendicular to c. So the crystal, as calculated, would distort at 0 K, unless zero-point motion prevents it. Heat can make such a structure stable, which harmonic phonons can't show."]}, "run_times": {"this_property": ["Our DFT code, r²SCAN+rVV10 single point (10 atoms, 256 k-points): 14 s on 4 vCPUs (AMD EPYC).", "Our DFT code, r²SCAN+rVV10 single point, 31 runs: from 11 s (10 atoms, 256 k-points) to 2.0 min (20 atoms, 128 k-points) on 16 vCPUs, summing to 27 min.", "phonopy, phonon spectrum and thermal properties from given force constants (10 atoms): 2 s on 4 vCPUs (Intel Xeon).", "phonopy, phonon density of states from given force constants (10 atoms): 2 s on 4 vCPUs (Intel Xeon).", "Together these used 7.2 vCPU-hours."]}}